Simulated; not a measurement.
{"property": "capture of carriers at a defect's level", "host": "monoclinic HfO₂", "formula": "HfO2", "space_group": "P2_1/c", "defect": "Ba on a site of Hf next to a vacancy of O", "symbol": "Ba_Hf–v_O", "level": "(+2/+1)", "lies_on": "site 2 of O's 2 kinds (3 Hf at a mean 2.08 Å in the crystal)", "series": ["Capture at the levels of Ba_Hf–v_O in monoclinic HfO₂", "Capture at the (+2/+1) level of Ba_Hf in monoclinic HfO₂, alone and with a neighbouring defect", "Capture at the (+2/+1) level of v_O in monoclinic HfO₂, alone and with a neighbouring defect"], "method": "Every value is calculated by DFT, and not measured, in our plane-wave PAW DFT code. Each is under its method's name: the screened hybrid HSE06; DD-r²SCAN, which is r²SCAN with a share of 1/ε∞ = 0.22 of unscreened exact exchange; the middle-range hybrid HISS; or plain r²SCAN, whose gap is too narrow. The cell has 144 sites, on r²SCAN's lattice, with one mean-value k-point and smooth cutoffs centred on 510 eV (HSE06 and HISS) and 540 eV (DD-r²SCAN and r²SCAN). Each charge's start came from a search of many sites, shapes and spins in r²SCAN and HSE06, on an earlier build. HSE06 relaxed those starts. To find two states that a downhill path joins, one charge's structure is then given the other charge and relaxed. Each method relaxed both states at those spins, and followed each along the line through the minima, with closed shells kept unpolarised. Lower electronic states were searched for at both minima's structures, and not at the other points. The points take a looser SCF tolerance than the default, which moved a test's energy by under 0.2 meV. Where the carrier leaves its orbital on the defect, the difference of the two curves is extended as a straight line. Levels have Kumagai and Oba's correction (Phys. Rev. B 89, 195205), and count from that method's own band edges. The ions beyond the cell are added, as a second vibration that a point charge displaces, to the relaxation energies, Huang–Rhys factors, light, barriers and cross-sections. Cross-sections follow Alkauskas, Yan and Van de Walle (Phys. Rev. B 90, 075202), on each method's anharmonic curves. All take HSE06's electron–phonon coupling with the bands within 26 meV of the edge, uncorrected for the cell's charge, and a point charge's Sommerfeld factor at HSE06's harmonic mean mass. That analysis is by our own code. There is no spin–orbit coupling, dispersion term, vibrational entropy or narrowing of the gap by vibrations.", "lab_check": {"result": "This kind missed most of the marks that were set before it was compared with measurements. Only its levels passed. The figures are HSE06's, mostly for Si, Ge and GaN, and no gate oxide or silicon nitride was checked.", "levels": "Passed in HSE06 and DD-r²SCAN, and missed in the other two. 55 of 57 were found, and missed by 0.13 eV on average (10% of the gap), and by up to 0.67. DD-r²SCAN's missed by 0.13, HISS's by 0.18 and r²SCAN's by 0.28. Differences within a host missed by 0.14 eV, which is 90% of their mean size, though those over 0.2 eV had the right sign in 93% of pairs. The only three in oxides (Ga₂O₃ and ZnO) were all about 0.4 eV too shallow (34 to 71% of their depth). HSE06's gaps of GaN and AlN are 8% too narrow, and the other hybrids' 5 to 16% too wide. Oxides' gaps may be further off.", "relaxation_energies": "Missed. 20 were too large by 0.17 eV on average (53% of the measured mean), as an offset and not a factor, and the other hybrids' were larger still. In GaN about 0.07 eV of that comes from how the measured ones are defined. Changes within a host were good to 28%, and those over 0.1 eV had the right sign in 96% of pairs. Ten phonon energies were 37% too low, largely as they leave out the ions beyond the cell.", "light": "Missed. All 16 energies were too low, by 0.45 eV on average (17%; DD-r²SCAN's missed by 12% and HISS's by 11%) and by up to 1.3 in ZnO, though changes over 0.2 eV within a host all had the right sign. Ten widths in GaN were within 11% on average, but their order was unreliable.", "cross_sections": "Missed badly. 30 of 44 got a value. The 16 that release under three times their relaxation energy were off by a median factor of 10, and by up to 10⁵. The other 14 were off by a median factor of about 6,000, and by up to 10¹⁰ or more, nearly all too low, as were all 7 at attractive centres.", "barriers": "Missed. The cross-sections' own had a value for only 11, which missed by 0.02 eV on average, or as much as their size. Of the 16 classical barriers on the curves, 8 were under 0.1 eV, and the rest were 0.12 to 2.3 eV. So a high barrier or a small cross-section here doesn't show that the real capture is slow."}, "known_error": "A random sample, of 69 levels of 25 defects, was repeated in HSE06 in a cell about twice as large, at one k-point. In gaps over 2 eV the levels moved by 0.3% of the gap on average, the relaxation energies by 1.5% of their mean and the barriers by 5% of theirs. In narrower gaps those were 1.3%, 7% and 27%, the last mostly in a few cases. Cross-sections typically moved under twofold, but at worst by over 10⁵ (in Ge). By the later, fuller set of those repeats, about one in nine distances between the minima, and one in seven Huang–Rhys factors, moved by 10% or more. Searching 26 crossings in all coordinates changed their barriers by about 20% of their mean, and lowered 5 by over 0.1 eV. In a small cell, VASP's HSE06 repeated 172 sums of the two relaxation energies to 0.3% of their mean in the wider gaps, and to 0.5% in the narrower. In one more it ended in another electronic state, and was 55% higher. A barrier that rests on an extended curve is rough. Searching 61 defects again, with three times the random moves, found a lower state at 7 of their 183 stable charges (4%).", "definitions": "Q is the mass-weighted distance along the straight line from the higher charge's minimum (x = 0) to the lower's (x = 1). A charge's relaxation energy is its energy at the other's structure above its own minimum. Its phonon energy is from the cell's curvature along Q about that minimum, and its Huang–Rhys factor counts the phonons in its relaxation. A barrier on the curves is the least classical energy at which the two states meet, with the carrier at its band's edge. Tunnelling or a crossing off the line can make a real activation energy far lower, and a repulsive centre's field adds to it. Marcus's is (released − λ)²/4λ, for the mean relaxation energy λ, where the two are within twofold. A capture is inverted if it releases more than the final charge's relaxation energy. Light's energies are vertical ones, between the level and that band's edge. They're given where they lie in the gap and both charges keep the carrier on the defect, and don't show that it glows. A width is at half height, for a Gaussian. It takes one vibration along the line for all those in the cell, and so is narrower than they would give wherever soft and stiff ones both take part. A cross-section is for direct capture by many phonons alone, into one final structure, and is the coefficient over √(3kT/m), with the density-of-states mass. It leaves out capture through excited or hydrogen-like states, other vibrations, Auger capture and light, so a real one can be far larger. The carrier is taken to be in its band, though many oxides trap holes by themselves. A host's atom between the sites, with an empty site beside it, has sometimes just swung aside by about 1 Å, with its bonds whole. A small v is a vacancy.", "notes_with_values_in_HSE06_unless_they_name_another_method": ["In this host HSE06 traps a hole with no defect, about 0.11 eV from its band's edge. So a defect binds one only by as much as its level is deeper than that.", "Some of these results are doubtful; see the notes after them."], "band_gap_eV": {"HSE06": 5.72, "DD-r²SCAN": 6.58, "HISS": 6.58, "r²SCAN": 4.59}, "level_above_valence_band_eV": {"HSE06": 1.22, "DD-r²SCAN": 1.45, "HISS": 1.7, "r²SCAN": 0.21}, "distance_between_the_minima_u½Å": {"HSE06": 5.08, "DD-r²SCAN": 5.37, "HISS": 5.5, "r²SCAN": 5.27}, "longest_move_of_an_atom_Å": {"HSE06": 0.77, "DD-r²SCAN": 0.81, "HISS": 0.82, "r²SCAN": 0.8}, "part_of_each_relaxation_energy_from_ions_beyond_the_cell_eV": 0.28, "states": [{"charge": 2, "net_spin_μB": 0, "structure_in_HSE06": "One O lies between the sites, with 1 O at 1.45 Å, 1 Hf at 2.09 Å and 1 Ba at 2.70 Å. One Ba lies 0.53 Å from a 7-fold site of Hf, with 8 O at 2.40 to 3.34 Å. A 3-fold site of O is empty, 1.27 Å from the O and 1.86 Å from the Ba. A 3-fold site of O is empty, 3.61 Å from the O and 1.62 Å from the Ba. The two empty sites are 2.83 Å apart. Those two atoms are 2.70 Å apart.", "relaxation_is_a_rough_one_from_an_extended_curve_in": "HSE06, DD-r²SCAN and r²SCAN", "relaxation_energy_eV": {"HSE06": 2.38, "DD-r²SCAN": 2.57, "HISS": 3.17, "r²SCAN": 1.34}, "phonon_energy_meV": {"HSE06": 56, "DD-r²SCAN": 56, "HISS": 61, "r²SCAN": 51}, "Huang_Rhys_factor": {"HSE06": 41.0, "DD-r²SCAN": 44.0, "HISS": 51.0, "r²SCAN": 24.0}}, {"charge": 1, "net_spin_μB": 1, "structure_in_HSE06": "One Ba lies 0.56 Å from a 7-fold site of Hf, with 8 O at 2.38 to 3.36 Å. A 3-fold site of O is empty, 1.55 Å from the Ba.", "relaxation_is_a_rough_one_from_an_extended_curve_in": "HSE06 and r²SCAN", "relaxation_energy_eV": {"HSE06": 4.53, "DD-r²SCAN": 4.55, "HISS": 4.57, "r²SCAN": 4.22}, "phonon_energy_meV": {"HSE06": 30, "DD-r²SCAN": 30, "HISS": 31, "r²SCAN": 27}, "Huang_Rhys_factor": {"HSE06": 140.0, "DD-r²SCAN": 140.0, "HISS": 140.0, "r²SCAN": 150.0}}], "electron_capture": {"reaction": "Ba_Hf–v_O(+2) + e⁻ → Ba_Hf–v_O(+1)", "centre": "attractive", "energy_released_eV": {"HSE06": 4.5, "DD-r²SCAN": 5.13, "HISS": 4.87, "r²SCAN": 4.38}, "barrier_rests_on_an_extended_curve_in": "HSE06, DD-r²SCAN, HISS and r²SCAN", "barrier_on_the_curves_eV": {"HSE06": 0.0, "DD-r²SCAN": 0.01, "HISS": 0.0, "r²SCAN": 0.0}, "Marcus's_barrier_eV": {"HSE06": 0.08, "DD-r²SCAN": 0.17, "HISS": 0.06}, "emitted_light_eV": {"DD-r²SCAN": 0.58, "HISS": 0.31}, "no_cross_section": "No usable electron–phonon coupling was obtained."}, "hole_capture": {"reaction": "Ba_Hf–v_O(+1) + h⁺ → Ba_Hf–v_O(+2)", "centre": "repulsive", "energy_released_eV": {"HSE06": 1.22, "DD-r²SCAN": 1.45, "HISS": 1.7, "r²SCAN": 0.21}, "Marcus's_barrier_eV": {"HSE06": 0.36, "DD-r²SCAN": 0.31, "HISS": 0.3}, "absorbed_light_that_frees_the_carrier_eV": {"DD-r²SCAN": 6.0, "HISS": 6.27}, "no_cross_section": "No usable electron–phonon coupling was obtained."}, "agreement_between_methods": {"the_level_lies": {"in the gap's lower half": "HSE06, DD-r²SCAN, HISS and r²SCAN"}, "the_lower_barrier_on_the_curves_is": {"the electron's": "HSE06, DD-r²SCAN, HISS and r²SCAN"}, "the_electron's_capture_is": {"not inverted": "HSE06", "inverted": "DD-r²SCAN, HISS and r²SCAN"}, "the_hole's_capture_is": {"not inverted": "HSE06, DD-r²SCAN, HISS and r²SCAN"}, "range_of_λ_among_the_hybrids_as_percent_of_its_mean": 11}, "atoms_in_HSE06": {"orbital_that_takes_the_carrier": "By Löwdin's projections at x = 0.43 and one k-point, which can make like atoms differ, it has 46% on O1 (mostly p) and 38% on O2 (mostly p), and 1% on the half of the atoms that is furthest from the defect.", "bonds_and_near_distances_that_change_most_Å_from_+2_to_+1": ["O2–O1 1.452 → 2.321", "Hf3–O1 2.945 → 2.253", "Hf5–O1 2.945 → 3.465", "O1–Ba1 2.698 → 2.393", "Hf7–O2 2.397 → 2.179", "O10–Ba1 3.500 → 3.356", "Hf2–Ba1 3.696 → 3.614", "Hf4–Ba1 3.299 → 3.275"], "shortest_distances_between_a_vacancy's_neighbours_Å": ["Hf–Ba 3.30 → 3.27 (3.31 in the perfect crystal)", "Hf–Ba 3.70 → 3.61 (3.91 in the perfect crystal)", "Hf–Hf 3.87 → 3.88 (3.41 in the perfect crystal)"], "columns": "atom | place at x = 0, in Å from the defect's middle | move to x = 1, in Å | moments at x = 0 and 1, in μB | Bader charges likewise", "nearest_atoms": ["Ba1 | -0.64 -0.82 -0.04 | -0.02 -0.14 0.02 | 0.00 0.05 | 1.57 1.57", "O1 | 0.00 1.78 0.23 | -0.06 -0.46 -0.62 | 0.00 0.65 | -0.70 -0.92", "O2 | 0.41 3.17 0.35 | 0.20 0.25 0.01 | 0.00 0.21 | -0.78 -1.24", "Hf1 | 2.01 1.89 -0.32 | -0.10 0.08 0.01 | 0.00 0.00 | 2.73 2.74", "O3 | 2.53 -2.22 1.17 | -0.02 0.03 -0.01 | 0.00 0.00 | -1.43 -1.44", "Hf2 | 1.89 -3.49 -0.41 | 0.00 0.00 -0.01 | 0.00 0.00 | 2.73 2.72", "Hf3 | -0.74 1.59 -2.61 | 0.03 -0.04 0.08 | 0.00 0.00 | 2.74 2.76", "O4 | -1.93 -2.30 -1.43 | -0.03 -0.04 -0.03 | 0.00 0.01 | -1.38 -1.38", "Hf4 | 1.40 -1.05 2.54 | 0.00 0.03 -0.01 | 0.00 0.00 | 2.71 2.70", "O5 | -2.16 0.46 -1.61 | -0.08 -0.05 -0.01 | 0.00 0.00 | -1.39 -1.39", "O6 | 0.91 -2.44 -1.95 | 0.01 -0.01 -0.02 | 0.00 0.00 | -1.39 -1.39", "O7 | 1.06 2.49 -2.12 | 0.04 0.05 -0.10 | 0.00 0.01 | -1.37 -1.35", "O8 | -0.30 -0.11 2.33 | 0.01 0.05 -0.04 | 0.00 0.00 | -1.34 -1.34", "O9 | -2.27 -2.34 1.34 | -0.03 -0.03 0.01 | 0.00 0.01 | -1.38 -1.38", "O10 | 0.01 -4.23 -0.48 | 0.00 0.01 0.00 | 0.00 0.00 | -1.37 -1.38", "Hf5 | -1.54 1.44 2.72 | -0.02 -0.01 0.02 | 0.00 0.00 | 2.78 2.77", "Hf6 | -1.27 4.53 0.10 | 0.11 -0.04 0.01 | 0.00 0.00 | 2.77 2.78", "Hf7 | 1.33 4.07 2.37 | -0.01 -0.02 -0.05 | 0.00 0.01 | 2.77 2.77"]}, "curves_in_HSE06": {"columns": "x | Q in u½Å | the cell's energy in eV above its own minimum, of Ba_Hf–v_O(+2) | of Ba_Hf–v_O(+1). Brackets mark a point that the curve leaves out, as one charge's electrons are changing their state there or before it, and a dash one that wasn't obtained.", "points": ["-0.42 | -2.12 | 2.636 | –", "-0.32 | -1.65 | 1.435 | –", "-0.23 | -1.15 | 0.632 | –", "-0.14 | -0.70 | 0.213 | (4.219)", "0.00 | 0.00 | 0.000 | (3.962)", "0.14 | 0.73 | 0.163 | 2.917", "0.29 | 1.45 | 0.548 | 1.837", "0.43 | 2.18 | 1.020 | 1.057", "0.57 | 2.91 | 1.460 | 0.543", "0.71 | 3.63 | 1.768 | 0.226", "0.86 | 4.36 | 1.932 | 0.055", "1.00 | 5.08 | (2.006) | 0.000", "1.23 | 6.24 | (2.121) | 0.150", "1.45 | 7.35 | (2.451) | 0.641", "1.64 | 8.33 | (3.084) | 1.425", "1.84 | 9.33 | – | 2.604"]}, "host_crystal": {"primitive_cell_Å": ["5.1136 0.0000 -0.0068", "0.0000 5.1816 0.0000", "-0.8647 0.0000 5.2237"], "supercell_matrix": [[-1, 2, -1], [1, 2, 1], [2, -1, -1]], "nearest_image_Å": 12.4, "means_over_directions_in_r²SCAN": {"optical_permittivity": 4.55, "static_permittivity": 17.6, "mean_longitudinal_optical_phonon_meV": 83}, "masses_of_one_band_and_valley_in_HSE06": {"electron": {"density_of_states": 1.6, "harmonic_mean": 1.3}, "hole": {"density_of_states": 3.1, "harmonic_mean": 2.7}}}, "notes_on_the_results": {"notes_with_values_in_HSE06_unless_they_name_another_method": ["At the other charge's structure Ba_Hf–v_O(+2) has a lower electronic state than the one whose values are given: by 1.08 eV in HISS (net spin 0 μB).", "Ba_Hf–v_O(+1) is never the lowest charge (a negative U), by at least 0.26 eV: +2 and 0 are equal at 0.96 eV from the valence band's edge.", "When the lowest Ba_Hf–v_O(+2) was given an electron, it relaxed to a state 3.03 eV above the lowest Ba_Hf–v_O(+1).", "In HSE06, DD-r²SCAN, HISS and r²SCAN an atom moves by over 0.6 Å, so one straight vibration describes the change only roughly.", "In DD-r²SCAN and HISS the carrier changes its orbital on the defect between the minima. The curves keep to one orbital, so barriers beyond that change are less sure."]}, "run_times": ["HSE06 relaxation and search for lower electronic states in our DFT code, 4 runs (143 atoms): 29 to 47 s each on one H100.", "HSE06 in our DFT code: both charges' relaxations, the points of both curves, and the searches for lower electronic states (143 atoms): 301 s on one H100.", "HSE06 relaxation of the perfect supercell, and band edges in the primitive cell, in our DFT code (144 atoms): 19 s on one H200.", "HSE06 electron–phonon couplings with the band edges in our DFT code (143 atoms): 67 s on one H100.", "DD-r²SCAN in our DFT code: both charges' relaxations, the points of both curves, and the searches for lower electronic states (143 atoms): 426 s on one H100.", "DD-r²SCAN relaxation of the perfect supercell, and band edges in the primitive cell, in our DFT code (144 atoms): 17 s on one H200.", "HISS in our DFT code: both charges' relaxations, the points of both curves, and the searches for lower electronic states (143 atoms): 438 s on one H100.", "HISS relaxation of the perfect supercell, and band edges in the primitive cell, in our DFT code (144 atoms): 49 s on one H200.", "r²SCAN in our DFT code: both charges' relaxations, the points of both curves, and the searches for lower electronic states (143 atoms): 1,419 s on 32 vCPUs (AMD EPYC 9755).", "r²SCAN relaxation of the perfect supercell, and band edges in the primitive cell, in our DFT code (144 atoms): 20 s on 32 vCPUs (AMD EPYC)."]}